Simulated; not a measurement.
{"subject": "A step of wet etching: the Si–Ge bond of SiH₂(GeH₃)–GeH₃, attacked in water by water, helped by HF, with 3 further water molecules", "context": "The cluster is a free molecule that stands for one site of SiGe, with no lattice to hold it. The etchant is met in dilute HF. Clusters and etchants are crossed systematically, so this needn't be a workable etch, and one step's rate isn't a film's etch rate.", "cluster_smiles": "[GeH3][SiH2:1][GeH3:2]", "etchant_smiles": "[OH2:3].F", "numbered_atoms": "1 is the centre, 2 leaves it, and 3 or an atom like it attacks. Protons on N, O, S and halogens are free to move, so the names are of the starting forms.", "total_charge": 0, "method": {"search": "A learned potential (OrbMol-v2), with a correction for the solvent that we fitted to DFT, searched at random for the complexes, intermediates and saddles, with protons passing directly or by way of the other molecules. It kept only paths on which the named etchant breaks the named bond, though a water may bind the centre too, and which leave the cluster's other bonds whole. So an attack by another of the molecules, on another bond or on a capping group may be faster. Most of that search ran on a quicker network that we taught to copy the potential, which then refined the lowest. All structures are closed shells, so no path by way of radicals, or of the solid's own electrons and holes, was searched.", "structures_and_vibrations": "B3LYP-D4 in PySCF, in a C-PCM continuum of water with SMD's radii (but at least 2 Å for metals), then converged the lowest candidates, followed each saddle downhill to both its ends by relaxations in short steps, and gave the vibrations, by differences of its forces. Its basis is def2-SVP on H to F, and def2-TZVP on heavier atoms without the main groups' f functions, with diffuse functions on N, chalcogens and halogens. Every structure, vibration and energy here is from DFT or beyond. ", "energies": "Final energies are single points by PySCF, in the def2-TZVPD basis with density fitting, in SMD's continuum of water at 25 °C, with SMD18's radii for Br and I and at least 2 Å for each metal. Elements past Kr have def2's scalar-relativistic core potentials, and there is no other relativity, no spin–orbit coupling and no counterpoise correction. The second continuum is C-PCM, with 1.2 times the van der Waals radii (1.32 Å for H, and at least 2.4 Å for metals) and no surface tensions. The values in a vacuum are on the same structures. There most ions with two or more negative charges don't bind their last electrons, which only the basis holds in. CCSD(T) is a composite estimate of its basis limit in a vacuum, with ωB97M-V's solvation energy added: Hartree–Fock in quadruple zeta, MP2's correlation extrapolated from triple and quadruple zeta (both by PySCF), and Psi4's DLPNO-CCSD(T) less its local MP2 in triple zeta, with its normal cut-offs, but for a tight one on pairs and looser ones on triples. The bases are jun-cc-pV(n+d)Z for H, B to F and Al to Cl, cc-pwCVnZ for the d block, and aug-cc-pwCVnZ less its highest diffuse shell for the heavier p block, with core potentials from Cu on. The d block's outer cores and the heavier p block's d shells are correlated, and other cores are frozen. On 14 small reactions of ours, the local approximation was 0.014 eV (0.6% of their mean size) from canonical CCSD(T) on average, and at most 0.04 eV (3%), and bound every complex a little too weakly.", "charges_and_bond_orders": "Charges, Wiberg's bond orders (both in intrinsic atomic orbitals) and frontier levels are ωB97M-V's in SMD. Atoms are numbered by their lines in that point's own structure, and angles are in degrees.", "free_energies": "A free energy adds to each method's energy the zero-point and thermal terms of a rigid rotor and harmonic oscillator, with Grimme's free-rotor entropy for soft modes, at 1 mol/L. Each state is the lowest arrangement that was found for it, with no symmetry number or entropy of conformers, so values are for one bond. Changes of conformer and of hydrogen bonds, the moves of protons away from an intermediate's centre or within the reactants' and products' complexes, and a metal's uptake of water are all taken to be fast.", "barriers_and_rates": "The barrier is the largest rise in free energy along the path, from the separate reactants, their complex, or any intermediate that is reached before that rise's top. B3LYP-D4, with estimated thermal terms, judges which minima off the path are so reached. But where such a minimum seemed deep enough to raise the barrier, and its way in lay within about 30 kJ/mol of that top, ωB97M-V at 25 °C settles it for all methods. Every method's barrier is along the path that is lowest by ωB97M-V, which needn't be its own lowest. Rates are Eyring's, with no tunnelling or recrossing. The continuum is that of pure water at 25 °C at every temperature, which is a rough stand-in for a hot or concentrated bath, and its own entropy is counted in the energy. Bringing molecules together costs a gas's entropy here, so a barrier from the separate reactants probably grows too fast with temperature, by roughly 15 kJ/mol in 100 K, and these rates give no reliable activation energy."}, "known_errors": "These calculations missed their check against measurements, in every method. On 31 measured rates of molecules in water, ωB97M-V's barriers are 13 kJ/mol (17%) off on average, which is over a hundredfold in rate. It orders 49 of 53 clearly different pairs of molecules' rates rightly, but its differences are about as far off as the measured ones are large. Against 19 etch rates of Si, Ge and their compounds, each taken as one site's barrier, it's 27 kJ/mol (30%) off, and orders only 16 of 21 clear pairs rightly, so it doesn't predict selectivities. Its 22 activation energies are 30 kJ/mol (51%) too low on average. No molecule tested an oxidation, fluoride's attack on Si, or any bond of Si or Ge but Si–O, and nothing tested HfO₂, ZrO₂, a low-k film or any III–V compound but AlN. For bonds of Ge, ωB97M-V rightly makes SiGe slower than Si in TMAH, but with a barrier 40 kJ/mol (46%) too high. That of Ge in H₂O₂ is 57 (83%) too high, which wrongly makes it slower than Si there, though it really etches far faster. Water's own path also runs in such a bath, so a barrier above water's doesn't mean that this etchant slows the step. In our own tests, three new searches in place of the one, with an earlier and less thorough way of following them up, moved 102 barriers by 4 kJ/mol (6%) on average, 13 of them by over 10, and by at most 26. Converging and vibrating the structures again in a triple-zeta basis on every atom moved 21 smaller cases' barriers by 1.2 kJ/mol (1.4%) on average, and by at most 4. The forces leave out the grid's response. Adding it, on a finer grid, moved 34 structures' free energies by 0.3 kJ/mol on average (0.4% of a typical barrier), and by at most 3.", "separate_reactants": {"about": "The zero of every level is the cluster alone at 1 mol/L, and the etchant together with its waters at 1 mol/L, each in the continuum.", "cluster": {"centre": "Si2", "centre's_charge": 0.28, "centre's_neighbours": [{"atoms": "Si2–Ge3", "group": "GeH₃, which leaves", "length_ang": 2.39, "bond_order": 1.0, "charge": 0.23}, {"atoms": "Si2–Ge1", "group": "GeH₃", "length_ang": 2.391, "bond_order": 1.0, "charge": 0.23, "angle_from_the_leaving_atom": 111}, {"atoms": "Si2–H7", "group": "H", "length_ang": 1.488, "bond_order": 0.96, "charge": -0.12, "angle_from_the_leaving_atom": 110}, {"atoms": "Si2–H8", "group": "H", "length_ang": 1.488, "bond_order": 0.96, "charge": -0.12, "angle_from_the_leaving_atom": 109}], "highest_filled_eV": -9.557, "lowest_empty_eV": 1.316}, "etchant_with_its_waters": {"molecules": "HF + 4 H₂O", "highest_filled_eV": -11.544, "imaginary_modes_counted_as_real_per_cm": ["13i"]}}, "mechanism": "direct: no adduct of the new group was found to lie on the path", "lowest_path_found": [{"point": "the reactants' complex", "molecules": "Ge₂SiH₈ + HF + 4 H₂O", "free_energy_at_25_C_kJ_per_mol": {"ωB97M-V": 26.9, "PBE0-D3(BJ)": 25.3, "r²SCAN-D4": 26.6, "LC-ωPBE-D3(BJ)": 25.1, "ωB97M-V in C-PCM": 41.4}, "energy_without_thermal_terms_by_ωB97M-V_kJ_per_mol": -26.2, "centre": "Si2", "centre's_charge": 0.28, "centre's_neighbours": [{"atoms": "Si2–Ge3", "group": "GeH₃, which leaves", "length_ang": 2.391, "bond_order": 1.0, "charge": 0.23}, {"atoms": "Si2–Ge1", "group": "GeH₃", "length_ang": 2.389, "bond_order": 1.0, "charge": 0.23, "angle_from_the_leaving_atom": 111}, {"atoms": "Si2–H12", "group": "H", "length_ang": 1.484, "bond_order": 0.96, "charge": -0.12, "angle_from_the_leaving_atom": 110}, {"atoms": "Si2–H13", "group": "H", "length_ang": 1.489, "bond_order": 0.96, "charge": -0.11, "angle_from_the_leaving_atom": 109}]}, {"point": "saddle 1", "what": "Between the two ends of its descents, Si2–O7 forms, Si2–Ge3 breaks and H25 moves from O7 to O8.", "unstable_mode_per_cm": "114i", "that_mode_mostly_changes": ["O7–H25", "O8–H25", "Si2–Ge3"], "free_energy_at_25_C_kJ_per_mol": {"ωB97M-V": 124.2, "PBE0-D3(BJ)": 122.5, "r²SCAN-D4": 117.5, "LC-ωPBE-D3(BJ)": 135.1, "ωB97M-V in C-PCM": 136.2}, "energy_without_thermal_terms_by_ωB97M-V_kJ_per_mol": 74.0, "centre": "Si2", "centre's_charge": 0.7, "centre's_neighbours": [{"atoms": "Si2–Ge3", "group": "GeH₃, which leaves", "length_ang": 2.896, "bond_order": 0.43, "charge": -0.23}, {"atoms": "Si2–Ge1", "group": "GeH₃", "length_ang": 2.381, "bond_order": 0.98, "charge": 0.19, "angle_from_the_leaving_atom": 86}, {"atoms": "Si2–O7", "group": "OH", "length_ang": 1.792, "bond_order": 0.5, "charge": -0.83, "hydrogen_bonds_accepted": 1, "angle_from_the_leaving_atom": 171}, {"atoms": "Si2–H12", "group": "H", "length_ang": 1.482, "bond_order": 0.91, "charge": -0.15, "angle_from_the_leaving_atom": 75}, {"atoms": "Si2–H13", "group": "H", "length_ang": 1.48, "bond_order": 0.91, "charge": -0.17, "angle_from_the_leaving_atom": 86}], "other_changing_bonds": [{"atoms": "O7–H25", "length_ang": 1.345, "bond_order": 0.3}, {"atoms": "O8–H25", "length_ang": 1.103, "bond_order": 0.53}]}, {"point": "intermediate 1", "what": "an intermediate with the bond broken and a new group on the centre", "molecules": "GeSiH₆O + GeH₃⁻ + HF + H₃O⁺ + 2 H₂O", "free_energy_at_25_C_kJ_per_mol": {"ωB97M-V": 118.0, "PBE0-D3(BJ)": 117.6, "r²SCAN-D4": 109.7, "LC-ωPBE-D3(BJ)": 135.8, "ωB97M-V in C-PCM": 128.9}, "energy_without_thermal_terms_by_ωB97M-V_kJ_per_mol": 67.7, "centre": "Si2", "centre's_charge": 0.86, "centre's_neighbours": [{"atoms": "Si2–Ge3", "group": "GeH₃, which leaves", "length_ang": 4.207, "bond_order": 0, "charge": -0.3}, {"atoms": "Si2–Ge1", "group": "GeH₃", "length_ang": 2.391, "bond_order": 0.97, "charge": 0.2, "angle_from_the_leaving_atom": 78}, {"atoms": "Si2–O4", "group": "OH", "length_ang": 1.689, "bond_order": 0.69, "charge": -0.83, "hydrogen_bonds_accepted": 2, "angle_from_the_leaving_atom": 44}, {"atoms": "Si2–H12", "group": "H", "length_ang": 1.485, "bond_order": 0.92, "charge": -0.16, "angle_from_the_leaving_atom": 94}, {"atoms": "Si2–H13", "group": "H", "length_ang": 1.482, "bond_order": 0.94, "charge": -0.14, "angle_from_the_leaving_atom": 147}], "imaginary_modes_counted_as_real_per_cm": ["6i"]}, {"point": "saddle 2", "what": "Between the two ends of its descents, H17 moves from O4 to Ge3, H19 moves from F5 to O4, H22 moves from O7 to O8 and H25 moves from O8 to F5.", "unstable_mode_per_cm": "1022i", "that_mode_mostly_changes": ["O4–H17", "Ge3–H17"], "free_energy_at_25_C_kJ_per_mol": {"ωB97M-V": 118.3, "PBE0-D3(BJ)": 112.6, "r²SCAN-D4": 99.3, "LC-ωPBE-D3(BJ)": 129.5, "ωB97M-V in C-PCM": 128.1}, "energy_without_thermal_terms_by_ωB97M-V_kJ_per_mol": 78.1, "centre": "Si2", "centre's_charge": 0.87, "centre's_neighbours": [{"atoms": "Si2–Ge3", "group": "GeH₃, which leaves", "length_ang": 4.131, "bond_order": 0, "charge": -0.14}, {"atoms": "Si2–Ge1", "group": "GeH₃", "length_ang": 2.391, "bond_order": 0.97, "charge": 0.18, "angle_from_the_leaving_atom": 82}, {"atoms": "Si2–O4", "group": "OH", "length_ang": 1.67, "bond_order": 0.73, "charge": -0.87, "hydrogen_bonds_accepted": 2, "angle_from_the_leaving_atom": 42}, {"atoms": "Si2–H12", "group": "H", "length_ang": 1.487, "bond_order": 0.91, "charge": -0.17, "angle_from_the_leaving_atom": 91}, {"atoms": "Si2–H13", "group": "H", "length_ang": 1.485, "bond_order": 0.93, "charge": -0.15, "angle_from_the_leaving_atom": 149}], "other_changing_bonds": [{"atoms": "Ge3–H17", "length_ang": 1.901, "bond_order": 0.48}, {"atoms": "O4–H17", "length_ang": 1.198, "bond_order": 0.43}, {"atoms": "O4–H19", "length_ang": 1.369, "bond_order": 0.29}, {"atoms": "F5–H19", "length_ang": 1.033, "bond_order": 0.53}, {"atoms": "O7–H22", "length_ang": 1.047, "bond_order": 0.61}, {"atoms": "O8–H22", "length_ang": 1.479, "bond_order": 0.22}]}, {"point": "the products' complex", "molecules": "GeSiH₆O + GeH₄ + HF + 3 H₂O", "free_energy_at_25_C_kJ_per_mol": {"ωB97M-V": -22.4, "PBE0-D3(BJ)": -7.5, "r²SCAN-D4": -17.2, "LC-ωPBE-D3(BJ)": -16.8, "ωB97M-V in C-PCM": -15.5}, "energy_without_thermal_terms_by_ωB97M-V_kJ_per_mol": -71.3, "centre": "Si2", "centre's_charge": 0.89, "centre's_neighbours": [{"atoms": "Si2–Ge3", "group": "GeH₄, which leaves", "length_ang": 4.34, "bond_order": 0, "charge": 0.38}, {"atoms": "Si2–Ge1", "group": "GeH₃", "length_ang": 2.395, "bond_order": 0.96, "charge": 0.18}, {"atoms": "Si2–O8", "group": "OH", "length_ang": 1.662, "bond_order": 0.75, "charge": -0.9, "hydrogen_bonds_accepted": 1}, {"atoms": "Si2–H12", "group": "H", "length_ang": 1.483, "bond_order": 0.93, "charge": -0.16}, {"atoms": "Si2–H13", "group": "H", "length_ang": 1.489, "bond_order": 0.9, "charge": -0.17}]}], "barrier": {"at_25_C_kJ_per_mol": {"ωB97M-V": 124.2, "PBE0-D3(BJ)": 122.5, "r²SCAN-D4": 117.5, "LC-ωPBE-D3(BJ)": 135.8, "ωB97M-V in C-PCM": 136.2}, "range_over_the_methods_kJ_per_mol": 18.7, "that_range_as_percent_of_ωB97M-V's_barrier": 15, "by_ωB97M-V_it_runs": "from the separate reactants to saddle 1", "its_parts_by_ωB97M-V_kJ_per_mol": {"energy_in_a_vacuum": 128.5, "the_continuum": -54.4, "zero_point_energy": -3.0, "thermal_enthalpy": 0.1, "minus_T_times_entropy": 53.0}, "the_same_rise_by_the_structures'_B3LYP-D4_kJ_per_mol": 139.5}, "rates": [{"celsius": 25, "barrier_by_ωB97M-V_kJ_per_mol": 124.2, "log10_of_the_rate_per_second_with_1_mol_per_L_of_etchant": {"ωB97M-V": -9.0, "PBE0-D3(BJ)": -8.7, "r²SCAN-D4": -7.8, "LC-ωPBE-D3(BJ)": -11.0, "ωB97M-V in C-PCM": -11.1}, "log10_of_the_dilute_rate_constant_from_the_separate_reactants_by_ωB97M-V_L_per_mol_s": -9.0}, {"celsius": 80, "barrier_by_ωB97M-V_kJ_per_mol": 134.5, "log10_of_the_rate_per_second_with_1_mol_per_L_of_etchant": {"ωB97M-V": -7.0, "PBE0-D3(BJ)": -6.8, "r²SCAN-D4": -6.0, "LC-ωPBE-D3(BJ)": -8.7, "ωB97M-V in C-PCM": -8.8}}], "net_reaction": {"about": "That bond's reaction with the neutral reagent, between separate molecules in the continuum with no explicit water, each at 1 mol/L but for water, which is pure. Against eight measured equilibria, ωB97M-V's net reactions are 28 kJ/mol (109%) too favourable for the four in which HF replaces a borate's OH, and 6 (47%) off on average for the rest.", "smiles": "O + [GeH3][SiH2][GeH3] >> O[SiH2][GeH3] + [GeH4]", "free_energy_at_25_C_kJ_per_mol": {"ωB97M-V": -59.7, "PBE0-D3(BJ)": -43.1, "r²SCAN-D4": -55.2, "LC-ωPBE-D3(BJ)": -50.8, "CCSD(T)": -54.7, "ωB97M-V in C-PCM": -63.8}, "energy_without_thermal_terms_by_ωB97M-V_kJ_per_mol": -42.2}, "other_saddles_or_held_points": {"about": "These are the structures' own B3LYP-D4 energies, with no thermal terms, above the reactants' complex. None is on the paths above.", "list": [{"between": ["the reactants' complex", "an adduct"], "is_a_saddle": true, "energy_kJ_per_mol": 58.1, "changing_bonds_ang": ["Si–F 2.11", "O–H 1.23", "F–H 1.40", "O–H 1.04", "O–H 1.19"]}, {"between": ["an adduct", "a side reaction's product"], "is_a_saddle": true, "energy_kJ_per_mol": 100.5, "changing_bonds_ang": ["Si–Ge 2.90"]}, {"between": ["the reactants' complex", "an adduct"], "is_a_saddle": true, "energy_kJ_per_mol": 113.0, "changing_bonds_ang": ["Si–O 1.91", "O–H 1.10", "O–H 1.30", "O–H 1.36", "O–H 1.14"]}, {"between": ["the products' complex", "an adduct"], "is_a_saddle": true, "energy_kJ_per_mol": 114.3, "changing_bonds_ang": ["Si–Ge 2.93", "Ge–H 2.70", "O–H 1.05", "O–H 1.46"]}, {"between": ["the reactants' complex", "the products' complex"], "is_a_saddle": true, "energy_kJ_per_mol": 118.5, "changing_bonds_ang": ["Si–Ge 3.05", "Ge–H 2.62", "F–H 1.11", "O–H 1.25"]}, {"between": ["the reactants' complex", "an intermediate with the bond broken and a new group on the centre"], "is_a_saddle": true, "energy_kJ_per_mol": 118.7, "changing_bonds_ang": ["Si–Ge 3.57"]}, {"between": ["intermediate 1", "an adduct"], "is_a_saddle": true, "energy_kJ_per_mol": 120.9, "changing_bonds_ang": ["Si–Ge 2.78"]}]}, "starts_in_the_search": 8264, "series": ["Si–GeH₃, with H or GeH₃ on the centre, in which what changes is the number of GeH₃ groups on the centre", "Si(GeH₃)–GeH₃, with H or OH on the centre, in which what changes is the number of OH groups on the centre", "Si(GeH₃)–GeH₃, with H or F on the centre, in which what changes is the number of F groups on the centre", "MH₂ with two M′H₃ groups, one of which leaves, in which what changes is the elements M and M′", "SiH₂(GeH₃)–GeH₃ with each etchant"], "structures_ang": {"the separate cluster": ["Ge -1.961 -0.333 0.190", "Si 0.163 0.576 0.803", "Ge 1.845 -0.081 -0.761", "H -2.370 0.162 -1.212", "H -1.897 -1.874 0.157", "H -3.062 0.081 1.189", "H 0.534 0.108 2.167", "H 0.075 2.062 0.844", "H 1.973 -1.617 -0.805", "H 3.225 0.506 -0.394", "H 1.476 0.410 -2.177"], "the reactants' complex": ["Ge -0.664 -2.636 -0.786", "Si -1.718 -0.507 -0.529", "Ge -1.438 0.822 -2.497", "O 0.684 2.776 0.042", "F 0.203 2.224 2.689", "O 2.091 -1.124 1.378", "O 0.354 -0.137 3.111", "O 2.069 0.545 -0.761", "H -0.635 -3.415 0.547", "H 0.789 -2.468 -1.275", "H -1.421 -3.490 -1.825", "H -1.141 0.201 0.641", "H -3.170 -0.703 -0.269", "H -0.012 0.668 -3.065", "H -1.669 2.320 -2.195", "H -2.435 0.392 -3.593", "H -0.164 2.860 -0.420", "H 0.448 2.606 0.979", "H 0.258 1.207 2.865", "H 1.859 -2.014 1.073", "H 1.540 1.346 -0.517", "H 0.988 -0.546 2.447", "H -0.508 -0.549 2.936", "H 1.622 0.178 -1.539", "H 2.069 -0.555 0.563"], "saddle 1": ["Ge 0.467 -0.121 1.756", "Si 0.013 -1.486 -0.142", "Ge -2.669 -1.694 0.932", "O 1.936 2.414 -0.543", "F -0.478 2.290 -1.766", "O -2.412 1.391 -0.617", "O 1.697 -1.621 -0.741", "O 3.231 0.272 -0.975", "H 1.966 0.244 1.914", "H 0.034 -0.847 3.048", "H -0.326 1.200 1.674", "H -0.230 -2.938 0.026", "H -0.616 -0.869 -1.330", "H -3.867 -0.784 1.444", "H -2.520 -2.605 2.218", "H -3.513 -2.698 0.039", "H 1.782 2.511 0.411", "H 1.041 2.370 -0.948", "H -1.274 1.906 -1.265", "H -2.250 0.503 -0.225", "H -2.668 1.953 0.133", "H 1.839 -2.258 -1.460", "H 2.699 1.147 -0.808", "H 3.577 0.306 -1.884", "H 2.541 -0.585 -0.893"], "intermediate 1": ["Ge 0.524 -3.056 -1.725", "Si 0.865 -2.488 0.572", "Ge -2.389 -0.019 -0.437", "O 0.448 -0.869 0.809", "F 0.904 0.546 2.758", "O 1.603 1.029 -0.929", "O -0.178 2.769 -0.464", "O 0.033 3.051 2.042", "H 1.287 -4.351 -2.076", "H -0.969 -3.271 -2.036", "H 1.052 -1.918 -2.621", "H 0.065 -3.351 1.479", "H 2.294 -2.578 0.953", "H -2.884 -0.561 -1.847", "H -2.427 1.531 -0.882", "H -3.823 0.019 0.250", "H -0.498 -0.608 0.461", "H 1.301 0.298 -0.346", "H 0.729 -0.052 1.976", "H 1.570 0.667 -1.829", "H 0.559 2.074 -0.716", "H -0.097 2.919 0.565", "H -1.047 2.314 -0.618", "H 0.700 3.714 2.285", "H 0.378 2.194 2.376"], "saddle 2": ["Ge 0.642 -3.010 -1.746", "Si 0.837 -2.436 0.568", "Ge -2.369 0.010 -0.326", "O 0.406 -0.835 0.764", "F 0.762 0.513 2.719", "O 1.574 0.978 -0.943", "O -0.110 2.798 -0.512", "O 0.021 3.015 2.000", "H 1.294 -4.379 -2.037", "H -0.833 -3.078 -2.188", "H 1.349 -1.947 -2.615", "H -0.027 -3.313 1.402", "H 2.240 -2.589 1.030", "H -2.986 -0.716 -1.583", "H -2.430 1.501 -0.887", "H -3.647 0.074 0.596", "H -0.682 -0.534 0.362", "H 1.225 0.265 -0.352", "H 0.620 -0.089 1.893", "H 1.539 0.608 -1.840", "H 0.597 2.060 -0.754", "H -0.052 2.925 0.526", "H -0.992 2.396 -0.692", "H 0.700 3.647 2.285", "H 0.321 2.135 2.329"], "the products' complex": ["Ge 2.303 2.079 -0.921", "Si 1.453 0.232 -2.186", "Ge -1.582 1.761 0.514", "O -2.341 -1.803 1.576", "F -0.289 -1.897 2.815", "O -1.809 -1.711 -1.019", "O 1.818 -1.203 1.229", "O 0.781 -0.924 -1.198", "H 3.354 2.857 -1.742", "H 2.987 1.576 0.370", "H 1.192 3.067 -0.512", "H 0.389 0.658 -3.128", "H 2.561 -0.361 -2.985", "H -1.489 3.264 0.831", "H -1.502 1.553 -1.007", "H -2.927 1.219 1.036", "H -1.175 -1.842 2.280", "H -2.810 -0.975 1.773", "H -0.426 1.019 1.200", "H -2.148 -1.773 0.591", "H -1.866 -2.585 -1.433", "H 1.084 -1.409 1.848", "H 2.130 -0.321 1.485", "H -0.865 -1.431 -1.130", "H 1.176 -1.051 -0.286"]}, "run_times": ["search by a learned potential (OrbMol-v2) plus a model of solvation (25 atoms): 590 s on 32 vCPUs (AMD EPYC).", "convergence of saddles, with the descents to their ends, by B3LYP-D4 in C-PCM water, in PySCF, 12 runs (25 atoms): 125 to 1,282 s each on 8 vCPUs (AMD EPYC, Intel Xeon).", "relaxation of the lowest candidates by B3LYP-D4 in C-PCM water, in PySCF, 4 runs (25 atoms): 42 to 529 s each on 8 vCPUs (AMD EPYC, Intel Xeon).", "vibrations by B3LYP-D4 in C-PCM water, in PySCF, 5 runs (25 atoms): 614 to 859 s each on 16 vCPUs (AMD EPYC).", "search by a learned potential (OrbMol-v2) plus a model of solvation, 2 runs (11 to 14 atoms): 15 to 386 s each on 16 vCPUs (AMD EPYC, Intel Xeon).", "relaxation of the lowest candidates by B3LYP-D4 in C-PCM water, in PySCF, 5 runs (3 to 14 atoms): 17 to 144 s each on 4 vCPUs (AMD EPYC).", "vibrations by B3LYP-D4 in C-PCM water, in PySCF, 5 runs (3 to 14 atoms): 7 to 233 s each on 4 vCPUs (AMD EPYC).", "search by a learned potential (OrbMol-v2) plus a model of solvation, 3 runs (3 to 9 atoms): 10 to 30 s each on 4 vCPUs (AMD EPYC).", "def2-TZVPD single points in PySCF, in four functionals in SMD water, and in ωB97M-V also in C-PCM and a vacuum, 10 runs (3 to 25 atoms): 18 to 851 s each on 4 vCPUs (AMD EPYC, Intel Xeon)."]}